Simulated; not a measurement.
{"formula": "MnCoZn4", "space_group": "C2/m", "property": "plasma frequency and Fermi velocity", "method": {"name": "r²SCAN", "program": "The DFT code and BoltzTraP2 26.3.1", "known_error": "In our tests on 28 metals, its plasma frequencies missed the measured ones by 13% in the median and were mostly too high, most of all in the magnets Fe and FeSn, at 1.7 and 2.6 times the measured."}, "notes": ["BoltzTraP2 interpolated the bands from 1986 irreducible k-points. The sums over the Fermi surface are at 300 K, without spin–orbit coupling, averaged over magnetic domains. The plasma frequency is Drude's, unscreened. All electrons are taken to have one mean free path λ, which isn't calculated. Correlations that make electrons heavier are left out.", "These are the figures of the magnetic order that is given, and can change much with that order.", "The remaining notes are on the crystal's structure and ground state.", "r²SCAN puts the magnetic metals Cr, Fe and Co too low in energy beside many of their compounds, so one that has been made can seem unstable, most of all where that element is among its competing phases.", "r²SCAN can give a metal moments that are too large, or that the real one lacks, and can choose the wrong order."], "caution": "The crystal's structure or ground state is in some doubt; see the notes after the results.", "structure": {"cell": {"a": 8.955, "b": 4.192, "c": 5.246, "beta": 125.93}, "sites": [["Mn", "2a", 0, 0, 0], ["Co", "2c", 0, 0, 0.5], ["Zn", "4i", 0.3305, 0, 0.0609], ["Zn", "4i", 0.3361, 0, 0.5626]], "relaxed_in": "r²SCAN", "starting_structure": "a calculated one from the Alexandria database"}, "values": {"plasma_frequency_eV": 2.96, "rms_fermi_velocity_1e5_m_per_s": 3.73, "resistivity_times_mean_free_path_1e-16_ohm_m2": 22.7, "lowest_plasma_frequency_eV": 2.36, "highest_plasma_frequency_eV": 3.78, "resistivity_times_mean_free_path_along_best_axis_1e-16_ohm_m2": 15.5, "resistivity_times_mean_free_path_along_worst_axis_1e-16_ohm_m2": 30.5}, "ground_state": {"method": "r²SCAN", "program": "dft", "energy_above_hull_meV_per_atom": 51, "magnetic_order": "antiferromagnetic"}, "notes_on_the_results": {"notes": ["The plasma frequency is 3.78 eV along c, 2.54 normal to the bc plane and 2.36 along b, with a root mean square of 2.96. On their own k-mesh, these sums have 0.32 states per eV and atom at the Fermi level.", "The resistivity times λ is 15.5 × 10⁻¹⁶ Ω m² at 3° from c, 28.9 at 3° from the normal to the bc plane and 30.5 along b, with a harmonic mean of 22.7.", "The remaining notes are on the crystal's structure and ground state.", "In its magnetic order, a distortion strains the crystal by up to 0.7%, which is averaged out in the structure that is given."]}, "run_times": {"this_property": ["r²SCAN single point with band energies, 7 runs (12 atoms, 600 k-points, spin-polarised): from 32 s (bands at 272 k-points) to 75 s (bands at 662 k-points) on 16 vCPUs, summing to 6.2 min.", "BoltzTraP2, band interpolation and Boltzmann transport, 3 runs (12 atoms, 8 bands): from 4 s (272 irreducible k-points) to 19 s (1,986 irreducible k-points) on 4 vCPUs (AMD EPYC), summing to 29 s.", "Together these used 1.7 vCPU-hours."]}}